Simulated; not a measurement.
{"series": "recombinative desorption, as the site changes (reaction: H* + H* → H₂(g); crystal: Ge; face: (001)-2×1; cover of the other sites: H; strain: strained by −3.0% in its plane)", "what_changes": "the site", "about": "These values are gathered from the members' own records, and the series may have further members that aren't given here. A pair of members is compared in the methods that have both. The methods disagree on it if two put it in opposite orders, each by more than any stated margin, and it's otherwise too close to tell if one is within that margin. Signs are counted likewise. A percentage is null where the mean size is within the margin. Agreement between methods doesn't show that they're right.", "quantities": [{"quantity": "the barrier from the lowest earlier minimum on the surface to the saddle, in eV", "methods_and_checks": ["Plane-wave PAW DFT on slabs in the DFT code, with no zero-point terms. A learned potential proposed the structures, r²SCAN+rVV10 converged them, and any other method is a single point on those. This sort of step missed our check against measurements. Against 6 measured barriers to the desorption of H₂ from Si, Ge and diamond, and of HCl and HBr from Ge, with zero-point terms added and the lowest of our mechanisms for each, r²SCAN+rVV10 was off by 0.33 eV on average (15% of their mean size), and too high in 4. On the same structures the error was 0.34 eV (15%) in HSE06-D3(BJ), 0.43 eV (19%) in rev-vdW-DF2, 0.49 eV (21%) in RPBE. Of 8 differences over 0.3 eV between those cases, r²SCAN+rVV10 had the right sign in 8, and was off by 0.63 eV (39%) on average. Most of the references rest on desorption peaks with an assumed prefactor, and are uncertain by about 15%. The largest misses, on diamond, are each for one mechanism. RPBE has no dispersion term, so can put a state that dispersion binds, as it does a large adsorbed molecule, far too high. The methods' agreement is therefore also counted without it. A value “on a cluster” is a hybrid's on the slab, corrected to the named method on a cluster that is cut from it, and so isn't independent of that hybrid's."], "members": [{"member": "at neighbouring atoms of two dimers in one row (Ge–H and Ge–H)", "r²SCAN+rVV10": 1.66, "HSE06-D3(BJ)": 1.7, "rev-vdW-DF2": 1.26, "RPBE": 1.31}, {"member": "at the two atoms of one dimer (Ge–H and Ge–H)", "r²SCAN+rVV10": 2.21, "HSE06-D3(BJ)": 2.24, "rev-vdW-DF2": 1.93, "RPBE": 1.99, "ωB97M-V on a cluster": 2.51}, {"member": "with both atoms from the first of two neighbouring top atoms that aren't dimerised (GeH–H and GeH–H)", "note": "Its own record lists a doubt.", "r²SCAN+rVV10": 1.66, "CCSD(T) on a cluster": 1.83, "HSE06-D3(BJ)": 1.73, "rev-vdW-DF2": 1.49, "RPBE": 1.54, "ωB97M-V": 1.83}, {"member": "with one atom from each of two neighbouring top atoms that aren't dimerised (GeH–H and GeH–H)", "r²SCAN+rVV10": 2.13, "HSE06-D3(BJ)": 2.16, "rev-vdW-DF2": 1.88, "RPBE": 1.88}], "agreement": {"margin": 0.03, "all methods but RPBE and ωB97M-V on a cluster and CCSD(T) on a cluster": {"on_each_member's_sign": {"agree": 4, "disagree": 0}, "on_each_pair's_order": {"agree": 5, "disagree": 0, "too_close_to_tell": 1}}, "all methods": {"on_each_member's_sign": {"agree": 4, "disagree": 0}, "on_each_pair's_order": {"agree": 5, "disagree": 0, "too_close_to_tell": 1}}, "HSE06-D3(BJ) against r²SCAN+rVV10": {"on_each_member's_sign": {"agree": 4, "disagree": 0}, "on_each_pair's_order": {"agree": 5, "disagree": 0, "too_close_to_tell": 1}, "mean_difference": 0.0425, "mean_absolute_difference_as_percent_of_the_mean_size": 2.2, "mean_absolute_difference_in_changes_between_members_as_percent_of_their_mean_size": 6.1}, "rev-vdW-DF2 against r²SCAN+rVV10": {"on_each_member's_sign": {"agree": 4, "disagree": 0}, "on_each_pair's_order": {"agree": 5, "disagree": 0, "too_close_to_tell": 1}, "mean_difference": -0.275, "mean_absolute_difference_as_percent_of_the_mean_size": 14.4, "mean_absolute_difference_in_changes_between_members_as_percent_of_their_mean_size": 34.0}, "RPBE against r²SCAN+rVV10": {"on_each_member's_sign": {"agree": 4, "disagree": 0}, "on_each_pair's_order": {"agree": 5, "disagree": 0, "too_close_to_tell": 1}, "mean_difference": -0.235, "mean_absolute_difference_as_percent_of_the_mean_size": 12.3, "mean_absolute_difference_in_changes_between_members_as_percent_of_their_mean_size": 34.0}}}, {"quantity": "the largest rise on the whole way from the reactants to the products, any desorption included, in eV", "methods_and_checks": ["Plane-wave PAW DFT on slabs in the DFT code, with no zero-point terms. A learned potential proposed the structures, r²SCAN+rVV10 converged them, and any other method is a single point on those. This sort of step missed our check against measurements. Against 6 measured barriers to the desorption of H₂ from Si, Ge and diamond, and of HCl and HBr from Ge, with zero-point terms added and the lowest of our mechanisms for each, r²SCAN+rVV10 was off by 0.33 eV on average (15% of their mean size), and too high in 4. On the same structures the error was 0.34 eV (15%) in HSE06-D3(BJ), 0.43 eV (19%) in rev-vdW-DF2, 0.49 eV (21%) in RPBE. Of 8 differences over 0.3 eV between those cases, r²SCAN+rVV10 had the right sign in 8, and was off by 0.63 eV (39%) on average. Most of the references rest on desorption peaks with an assumed prefactor, and are uncertain by about 15%. The largest misses, on diamond, are each for one mechanism. RPBE has no dispersion term, so can put a state that dispersion binds, as it does a large adsorbed molecule, far too high. The methods' agreement is therefore also counted without it. A value “on a cluster” is a hybrid's on the slab, corrected to the named method on a cluster that is cut from it, and so isn't independent of that hybrid's."], "members": [{"member": "at neighbouring atoms of two dimers in one row (Ge–H and Ge–H)", "r²SCAN+rVV10": 1.66, "HSE06-D3(BJ)": 1.7, "rev-vdW-DF2": 1.3, "RPBE": 1.32}, {"member": "at the two atoms of one dimer (Ge–H and Ge–H)", "r²SCAN+rVV10": 2.21, "HSE06-D3(BJ)": 2.24, "rev-vdW-DF2": 1.93, "RPBE": 1.99, "ωB97M-V on a cluster": 2.51}, {"member": "with both atoms from the first of two neighbouring top atoms that aren't dimerised (GeH–H and GeH–H)", "note": "Its own record lists a doubt.", "r²SCAN+rVV10": 1.66, "CCSD(T) on a cluster": 1.83, "HSE06-D3(BJ)": 1.73, "rev-vdW-DF2": 1.49, "RPBE": 1.54, "ωB97M-V": 1.83}, {"member": "with one atom from each of two neighbouring top atoms that aren't dimerised (GeH–H and GeH–H)", "r²SCAN+rVV10": 2.13, "HSE06-D3(BJ)": 2.16, "rev-vdW-DF2": 1.88, "RPBE": 1.88}], "agreement": {"margin": 0.03, "all methods but RPBE and ωB97M-V on a cluster and CCSD(T) on a cluster": {"on_each_member's_sign": {"agree": 4, "disagree": 0}, "on_each_pair's_order": {"agree": 5, "disagree": 0, "too_close_to_tell": 1}}, "all methods": {"on_each_member's_sign": {"agree": 4, "disagree": 0}, "on_each_pair's_order": {"agree": 5, "disagree": 0, "too_close_to_tell": 1}}, "HSE06-D3(BJ) against r²SCAN+rVV10": {"on_each_member's_sign": {"agree": 4, "disagree": 0}, "on_each_pair's_order": {"agree": 5, "disagree": 0, "too_close_to_tell": 1}, "mean_difference": 0.0425, "mean_absolute_difference_as_percent_of_the_mean_size": 2.2, "mean_absolute_difference_in_changes_between_members_as_percent_of_their_mean_size": 6.1}, "rev-vdW-DF2 against r²SCAN+rVV10": {"on_each_member's_sign": {"agree": 4, "disagree": 0}, "on_each_pair's_order": {"agree": 5, "disagree": 0, "too_close_to_tell": 1}, "mean_difference": -0.265, "mean_absolute_difference_as_percent_of_the_mean_size": 13.8, "mean_absolute_difference_in_changes_between_members_as_percent_of_their_mean_size": 28.3}, "RPBE against r²SCAN+rVV10": {"on_each_member's_sign": {"agree": 4, "disagree": 0}, "on_each_pair's_order": {"agree": 5, "disagree": 0, "too_close_to_tell": 1}, "mean_difference": -0.232, "mean_absolute_difference_as_percent_of_the_mean_size": 12.1, "mean_absolute_difference_in_changes_between_members_as_percent_of_their_mean_size": 32.5}}}, {"quantity": "the reaction energy, in eV", "methods_and_checks": ["Plane-wave PAW DFT on slabs in the DFT code, with no zero-point terms. A learned potential proposed the structures, r²SCAN+rVV10 converged them, and any other method is a single point on those. This sort of step missed our check against measurements. Against 6 measured barriers to the desorption of H₂ from Si, Ge and diamond, and of HCl and HBr from Ge, with zero-point terms added and the lowest of our mechanisms for each, r²SCAN+rVV10 was off by 0.33 eV on average (15% of their mean size), and too high in 4. On the same structures the error was 0.34 eV (15%) in HSE06-D3(BJ), 0.43 eV (19%) in rev-vdW-DF2, 0.49 eV (21%) in RPBE. Of 8 differences over 0.3 eV between those cases, r²SCAN+rVV10 had the right sign in 8, and was off by 0.63 eV (39%) on average. Most of the references rest on desorption peaks with an assumed prefactor, and are uncertain by about 15%. The largest misses, on diamond, are each for one mechanism. RPBE has no dispersion term, so can put a state that dispersion binds, as it does a large adsorbed molecule, far too high. The methods' agreement is therefore also counted without it. A value “on a cluster” is a hybrid's on the slab, corrected to the named method on a cluster that is cut from it, and so isn't independent of that hybrid's."], "members": [{"member": "at neighbouring atoms of two dimers in one row (Ge–H and Ge–H)", "r²SCAN+rVV10": 1.65, "HSE06-D3(BJ)": 1.67, "rev-vdW-DF2": 1.16, "RPBE": 1.06, "ωB97M-V on a cluster": 1.79}, {"member": "at the two atoms of one dimer (Ge–H and Ge–H)", "r²SCAN+rVV10": 1.39, "HSE06-D3(BJ)": 1.39, "rev-vdW-DF2": 0.94, "RPBE": 0.82, "ωB97M-V on a cluster": 1.48}, {"member": "with both atoms from the first of two neighbouring top atoms that aren't dimerised (GeH–H and GeH–H)", "note": "Its own record lists a doubt.", "r²SCAN+rVV10": 0.85, "CCSD(T) on a cluster": 1.09, "HSE06-D3(BJ)": 0.89, "rev-vdW-DF2": 0.51, "RPBE": 0.35, "ωB97M-V": 1.05}, {"member": "with one atom from each of two neighbouring top atoms that aren't dimerised (GeH–H and GeH–H)", "r²SCAN+rVV10": -0.06, "HSE06-D3(BJ)": -0.02, "rev-vdW-DF2": -0.14, "RPBE": -0.34, "ωB97M-V on a cluster": 0.03}], "agreement": {"margin": 0.03, "all methods but RPBE and ωB97M-V on a cluster and CCSD(T) on a cluster": {"on_each_member's_sign": {"agree": 3, "disagree": 0, "too_close_to_tell": 1}, "on_each_pair's_order": {"agree": 6, "disagree": 0}}, "all methods": {"on_each_member's_sign": {"agree": 3, "disagree": 0, "too_close_to_tell": 1}, "on_each_pair's_order": {"agree": 6, "disagree": 0}}, "HSE06-D3(BJ) against r²SCAN+rVV10": {"on_each_member's_sign": {"agree": 3, "disagree": 0, "too_close_to_tell": 1}, "on_each_pair's_order": {"agree": 6, "disagree": 0}, "mean_difference": 0.025, "mean_absolute_difference_as_percent_of_the_mean_size": 2.5, "mean_absolute_difference_in_changes_between_members_as_percent_of_their_mean_size": 2.5}, "rev-vdW-DF2 against r²SCAN+rVV10": {"on_each_member's_sign": {"agree": 4, "disagree": 0}, "on_each_pair's_order": {"agree": 6, "disagree": 0}, "mean_difference": -0.34, "mean_absolute_difference_as_percent_of_the_mean_size": 34.4, "mean_absolute_difference_in_changes_between_members_as_percent_of_their_mean_size": 23.6}, "RPBE against r²SCAN+rVV10": {"on_each_member's_sign": {"agree": 4, "disagree": 0}, "on_each_pair's_order": {"agree": 6, "disagree": 0}, "mean_difference": -0.485, "mean_absolute_difference_as_percent_of_the_mean_size": 49.1, "mean_absolute_difference_in_changes_between_members_as_percent_of_their_mean_size": 17.6}, "ωB97M-V on a cluster against r²SCAN+rVV10": {"on_each_member's_sign": {"agree": 2, "disagree": 0, "too_close_to_tell": 1}, "on_each_pair's_order": {"agree": 3, "disagree": 0}, "mean_difference": 0.107, "mean_absolute_difference_as_percent_of_the_mean_size": 10.3, "mean_absolute_difference_in_changes_between_members_as_percent_of_their_mean_size": 2.9}}}]}